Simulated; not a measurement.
{"formula": "Re6RhPt", "space_group": "P-6m2", "property": "optical response and colour of a metal", "method": {"name": "r²SCAN", "program": "dft", "known_error": "In our tests on 21 metals, its reflectance near 633 nm missed the measured one by 4 percentage points in the median, but by 19 to 28 in copper, TiN and AuAl₂, and in an earlier test by 38 in VN."}, "notes": ["The spectrum is that of independent particles, without local fields or spin–orbit coupling. The free electrons' damping isn't calculated, but taken as 0.1 eV. The transitions between bands are smeared by 0.1 eV, and their lifetimes, which would smooth peaks and dips, are left out.", "A reflectance is a flat surface's at normal incidence, and the colour is that of its mirror reflection in daylight. They and ε are means over polarisations. The film is free-standing and has that mean ε, and the sunlight is AM1.5G. The sphere is far smaller than the wavelength, and a value for a range is a mean over photon energy. The dip is the lowest clear local minimum from 390 to 750 nm, and its place is only rough.", "The lowest plasmon is taken as the first energy at which ε₁ rises through zero with an ε₂ under 2, or under 5 if that zero is sharp."], "structure": {"cell": {"a": 5.532, "c": 4.387}, "sites": [["Re", "3j", 0.5073, 0.4927, 0], ["Re", "3k", 0.8269, 0.1731, 0.5], ["Rh", "1a", 0, 0, 0], ["Pt", "1d", "1/3", "2/3", 0.5]], "relaxed_in": "r²SCAN", "starting_structure": "a calculated one from the Open Quantum Materials Database"}, "values": {"unscreened_plasma_energy_of_free_electrons_eV": 4.92, "least_unscreened_plasma_energy_over_polarisations_eV": 4.55, "polarisation_of_plasmon_and_onset": "along c", "lowest_plasmon_eV": null, "interband_onset_eV": null, "reflectance_percent": {"450 nm": 59, "550 nm": 52, "633 nm": 55, "650 nm": 56}, "permittivity_at_633_nm": {"ε1": 9.1, "ε2": 27}, "dip_in_reflectance": {"wavelength_nm": 570, "reflectance_percent": 52}, "interband_ε2": {"0.5 eV": 54, "0.75 eV": 61, "1 eV": 46, "1.25 eV": 32, "1.5 eV": 30, "2 eV": 26, "3 eV": 37, "5 eV": 18}, "colour_CIELAB": {"L*": 78, "a*": 2, "b*": -5, "C*": 5}, "sunlight_absorbed_by_an_opaque_piece_percent": 40, "daylight_through_a_10_nm_film_percent": 16, "width_of_hyperbolic_range_eV": 0.0, "absorption_of_a_small_sphere_in_water_um2_per_um3": {"400 to 700 nm": 6.4, "700 to 1350 nm": 3.9}, "mean_interband_ε2_from_800_to_2500_nm": 45}, "ground_state": {"method": "r²SCAN", "program": "dft", "energy_above_hull_meV_per_atom": 0, "magnetic_order": "none"}, "notes_on_the_results": {"notes": ["The free electrons' plasma energy is 4.92 eV (4.5 across c and 5.6 along c). The plasmon is given for light polarised along c, where the crystal conducts best. That polarisation's ε₁ first rises through zero at 1.28 eV, but with an ε₂ of 39 that is too damped to count as a plasmon. That polarisation has no plasmon up to 24 eV.", "Up to 8 eV, the mean ε₂ of the transitions between bands has a local peak of 40 at 3.2 eV. For light polarised along c, the ε₂ of the transitions between bands is already over 1 at 0.3 eV, the lowest energy that is looked at, so no onset is given.", "At 633 nm, depending on the polarisation, it reflects 53% across c and 59% along c, a contrast of 6 points.", "The absorption of a small sphere of it in water has no strong, clear peak between 0.5 and 5 eV, but rises to 27 μm² per μm³ by 5 eV. The sphere's plasmon needs ε₁ near −3.5 and a small ε₂.", "From 0.67 eV to 0.81 eV, ε₁ is negative for one polarisation and positive for another, and that is the widest of several such stretches. But to count as hyperbolic it has to be larger in size than ε₂ in both, and no such range is 0.05 eV wide. Within that stretch it comes nearest at 0.74 eV, where ε is 3.6 + 66i across c and −23 + 65i along c."]}, "run_times": {"this_property": ["r²SCAN single point with independent-particle optics (8 atoms, 640 k-points, 141 bands, k·p interpolation between the k-points): 74 s on 4 vCPUs (Intel Xeon)."]}}